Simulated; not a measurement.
{"series": "The ions of MoCl2(PMe3)ₙ, in the gas", "what_changes": "the number of PMe3 ligands, n", "about": "These values are gathered from the members' own records, and the series may have further members that aren't given here. A pair of members is compared in the methods that have both. The methods disagree on it if two put it in opposite orders, each by more than any stated margin, and it's otherwise too close to tell if one is within that margin. Signs are counted likewise. A percentage is null where the mean size is within the margin. Agreement between methods doesn't show that they're right.", "quantities": [{"quantity": "the vertical ionisation energy, in eV", "methods_and_checks": ["Single points in PySCF, in a triple-zeta basis with diffuse functions (quadruple zeta for CCSD(T)), on ωB97X-D3(BJ) structures, with a shared spin–orbit shift and, unless the value is vertical, zero-point energy. A member may never have been made. The check that follows covers only the members that are marked as within it. On 24 measured vertical ionisation energies of transition metals' compounds (d⁰ and d¹⁰ halides and oxides, metallocenes and two carbonyls), ωB97M-V is off by a mean of 0.22 eV (2.3%), which passes the limit of 5% that was set beforehand, as do its trends."], "members": [{"member": "MoCl2", "ωB97M-V": 8.88, "PBE0-D3(BJ)": 8.83, "r²SCAN-D4": 8.67, "B2GP-PLYP-D3(BJ)": 8.73, "CCSD(T)": 8.78}, {"member": "MoCl2(PMe3)", "ωB97M-V": 7.39, "PBE0-D3(BJ)": 7.29, "r²SCAN-D4": 7.13, "B2GP-PLYP-D3(BJ)": 7.26, "CCSD(T)": 7.35}, {"member": "MoCl2(PMe3)2", "note": "The methods disagree on the spin of MoCl2(PMe3)2: the triplet is lower in r²SCAN-D4 and B2GP-PLYP-D3(BJ), by up to 0.11 eV. The relaxed MoCl2(PMe3)2 is taken as the quintet in every method.", "ωB97M-V": 6.73, "PBE0-D3(BJ)": 6.62, "r²SCAN-D4": 6.49, "B2GP-PLYP-D3(BJ)": 6.62}], "agreement": {"margin": 0.05, "all methods": {"on_each_member's_sign": {"agree": 3, "disagree": 0}, "on_each_pair's_order": {"agree": 3, "disagree": 0}}, "PBE0-D3(BJ) against ωB97M-V": {"on_each_member's_sign": {"agree": 3, "disagree": 0}, "on_each_pair's_order": {"agree": 3, "disagree": 0}, "mean_difference": -0.0867, "mean_absolute_difference_as_percent_of_the_mean_size": 1.1, "mean_absolute_difference_in_changes_between_members_as_percent_of_their_mean_size": 2.8}, "r²SCAN-D4 against ωB97M-V": {"on_each_member's_sign": {"agree": 3, "disagree": 0}, "on_each_pair's_order": {"agree": 3, "disagree": 0}, "mean_difference": -0.237, "mean_absolute_difference_as_percent_of_the_mean_size": 3.1, "mean_absolute_difference_in_changes_between_members_as_percent_of_their_mean_size": 2.3}, "B2GP-PLYP-D3(BJ) against ωB97M-V": {"on_each_member's_sign": {"agree": 3, "disagree": 0}, "on_each_pair's_order": {"agree": 3, "disagree": 0}, "mean_difference": -0.13, "mean_absolute_difference_as_percent_of_the_mean_size": 1.7, "mean_absolute_difference_in_changes_between_members_as_percent_of_their_mean_size": 1.9}, "CCSD(T) against ωB97M-V": {"on_each_member's_sign": {"agree": 2, "disagree": 0}, "on_each_pair's_order": {"agree": 1, "disagree": 0}, "mean_difference": -0.07, "mean_absolute_difference_as_percent_of_the_mean_size": 0.9, "mean_absolute_difference_in_changes_between_members_as_percent_of_their_mean_size": 4.0}}}, {"quantity": "the adiabatic ionisation energy, in eV", "methods_and_checks": ["Single points in PySCF, in a triple-zeta basis with diffuse functions (quadruple zeta for CCSD(T)), on ωB97X-D3(BJ) structures, with a shared spin–orbit shift and, unless the value is vertical, zero-point energy. A member may never have been made. Each ion has the lowest form that any start reached. Other isomers weren't searched for, and may lie lower. The check that follows covers only the members that are marked as within it. On 23 measured adiabatic ionisation energies of transition metals' compounds (small oxides, carbonyls, Cp compounds and three monofluorides), ωB97M-V is off by a mean of 0.22 eV (2.9%), which passes the limit of 5% that was set beforehand, as do its trends."], "members": [{"member": "MoCl2", "ωB97M-V": 8.69, "PBE0-D3(BJ)": 8.64, "r²SCAN-D4": 8.52, "B2GP-PLYP-D3(BJ)": 8.56, "CCSD(T)": 8.62}, {"member": "MoCl2(PMe3)", "ωB97M-V": 6.9, "PBE0-D3(BJ)": 6.78, "r²SCAN-D4": 6.66, "B2GP-PLYP-D3(BJ)": 6.76, "CCSD(T)": 6.93}, {"member": "MoCl2(PMe3)2", "note": "The methods disagree on the spin of MoCl2(PMe3)2: the triplet is lower in r²SCAN-D4 and B2GP-PLYP-D3(BJ), by up to 0.11 eV. The relaxed MoCl2(PMe3)2 is taken as the quintet in every method. The methods disagree on the spin of MoCl2(PMe3)2⁺: the doublet is lower in B2GP-PLYP-D3(BJ), by up to 0.06 eV. The relaxed MoCl2(PMe3)2⁺ is taken as the quartet in every method.", "ωB97M-V": 6.02, "PBE0-D3(BJ)": 5.83, "r²SCAN-D4": 5.71, "B2GP-PLYP-D3(BJ)": 5.83}], "agreement": {"margin": 0.05, "all methods": {"on_each_member's_sign": {"agree": 3, "disagree": 0}, "on_each_pair's_order": {"agree": 3, "disagree": 0}}, "PBE0-D3(BJ) against ωB97M-V": {"on_each_member's_sign": {"agree": 3, "disagree": 0}, "on_each_pair's_order": {"agree": 3, "disagree": 0}, "mean_difference": -0.12, "mean_absolute_difference_as_percent_of_the_mean_size": 1.7, "mean_absolute_difference_in_changes_between_members_as_percent_of_their_mean_size": 5.2}, "r²SCAN-D4 against ωB97M-V": {"on_each_member's_sign": {"agree": 3, "disagree": 0}, "on_each_pair's_order": {"agree": 3, "disagree": 0}, "mean_difference": -0.24, "mean_absolute_difference_as_percent_of_the_mean_size": 3.3, "mean_absolute_difference_in_changes_between_members_as_percent_of_their_mean_size": 5.2}, "B2GP-PLYP-D3(BJ) against ωB97M-V": {"on_each_member's_sign": {"agree": 3, "disagree": 0}, "on_each_pair's_order": {"agree": 3, "disagree": 0}, "mean_difference": -0.153, "mean_absolute_difference_as_percent_of_the_mean_size": 2.1, "mean_absolute_difference_in_changes_between_members_as_percent_of_their_mean_size": 2.2}, "CCSD(T) against ωB97M-V": {"on_each_member's_sign": {"agree": 2, "disagree": 0}, "on_each_pair's_order": {"agree": 1, "disagree": 0}, "mean_difference": -0.02, "mean_absolute_difference_as_percent_of_the_mean_size": 0.6, "mean_absolute_difference_in_changes_between_members_as_percent_of_their_mean_size": 5.6}}}, {"quantity": "the adiabatic electron affinity, in eV", "methods_and_checks": ["Single points in PySCF, in a triple-zeta basis with diffuse functions (quadruple zeta for CCSD(T)), on ωB97X-D3(BJ) structures, with a shared spin–orbit shift and, unless the value is vertical, zero-point energy. A member may never have been made. Each ion has the lowest form that any start reached. Other isomers weren't searched for, and may lie lower. The check that follows covers only the members that are marked as within it. On 36 measured adiabatic electron affinities of transition metals' compounds (mostly oxides and carbonyls, with only two halides), ωB97M-V is off by a mean of 0.20 eV (9.8%), which passes the limit of 12% that was set beforehand, as do its trends."], "members": [{"member": "MoCl2", "ωB97M-V": 2.35, "PBE0-D3(BJ)": 2.38, "r²SCAN-D4": 2.34, "B2GP-PLYP-D3(BJ)": 2.36, "CCSD(T)": 2.45}, {"member": "MoCl2(PMe3)", "note": "The methods disagree on the spin of MoCl2(PMe3)⁻: the quartet is lower in B2GP-PLYP-D3(BJ), by up to 0.13 eV. The relaxed MoCl2(PMe3)⁻ is taken as the sextet in every method.", "ωB97M-V": 0.87, "PBE0-D3(BJ)": 0.83, "r²SCAN-D4": 0.9, "B2GP-PLYP-D3(BJ)": 0.81, "CCSD(T)": 0.94}, {"member": "MoCl2(PMe3)2", "note": "The methods disagree on the spin of MoCl2(PMe3)2: the triplet is lower in r²SCAN-D4 and B2GP-PLYP-D3(BJ), by up to 0.11 eV. The relaxed MoCl2(PMe3)2 is taken as the quintet in every method. The quartet of MoCl2(PMe3)2⁻ lies too close to its doublet to be sure of its spin.", "ωB97M-V": 0.58, "PBE0-D3(BJ)": 0.58, "r²SCAN-D4": 0.75, "B2GP-PLYP-D3(BJ)": 0.94}], "agreement": {"margin": 0.05, "all methods": {"on_each_member's_sign": {"agree": 3, "disagree": 0}, "on_each_pair's_order": {"agree": 2, "disagree": 1}}, "PBE0-D3(BJ) against ωB97M-V": {"on_each_member's_sign": {"agree": 3, "disagree": 0}, "on_each_pair's_order": {"agree": 3, "disagree": 0}, "mean_difference": -0.00333, "mean_absolute_difference_as_percent_of_the_mean_size": 1.8, "mean_absolute_difference_in_changes_between_members_as_percent_of_their_mean_size": 4.0}, "r²SCAN-D4 against ωB97M-V": {"on_each_member's_sign": {"agree": 3, "disagree": 0}, "on_each_pair's_order": {"agree": 3, "disagree": 0}, "mean_difference": 0.0633, "mean_absolute_difference_as_percent_of_the_mean_size": 5.5, "mean_absolute_difference_in_changes_between_members_as_percent_of_their_mean_size": 10.2}, "B2GP-PLYP-D3(BJ) against ωB97M-V": {"on_each_member's_sign": {"agree": 3, "disagree": 0}, "on_each_pair's_order": {"agree": 2, "disagree": 1}, "mean_difference": 0.103, "mean_absolute_difference_as_percent_of_the_mean_size": 11.3, "mean_absolute_difference_in_changes_between_members_as_percent_of_their_mean_size": 23.7}, "CCSD(T) against ωB97M-V": {"on_each_member's_sign": {"agree": 2, "disagree": 0}, "on_each_pair's_order": {"agree": 1, "disagree": 0}, "mean_difference": 0.085, "mean_absolute_difference_as_percent_of_the_mean_size": 5.3, "mean_absolute_difference_in_changes_between_members_as_percent_of_their_mean_size": 2.0}}}, {"quantity": "the peak of the total cross section for ionisation by electrons, in Å²", "methods_and_checks": ["The binary-encounter-Bethe (BEB) model, on PySCF's Hartree–Fock orbitals with its threshold moved to DFT's ionisation energy, or on G₀W₀'s levels from ωB97X-D3(BJ). Both have core potentials beyond Ne. On 1 measured peak cross section of a transition metal's compound, BEB on Hartree–Fock's levels is off by 0.30 Å² (2.0%), but that is too few to judge."], "members": [{"member": "MoCl2", "BEB on Hartree–Fock's levels": 11.1, "BEB on G₀W₀'s levels": 12.7}, {"member": "MoCl2(PMe3)", "BEB on Hartree–Fock's levels": 23.3, "BEB on G₀W₀'s levels": 27.2}, {"member": "MoCl2(PMe3)2", "note": "The methods disagree on the spin of MoCl2(PMe3)2: the triplet is lower in r²SCAN-D4 and B2GP-PLYP-D3(BJ), by up to 0.11 eV. The relaxed MoCl2(PMe3)2 is taken as the quintet in every method.", "BEB on Hartree–Fock's levels": 36.5, "BEB on G₀W₀'s levels": 42.9}], "agreement": {"BEB on G₀W₀'s levels against BEB on Hartree–Fock's levels": {"on_each_member's_sign": {"agree": 3, "disagree": 0}, "on_each_pair's_order": {"agree": 3, "disagree": 0}, "mean_difference": 3.97, "mean_absolute_difference_as_percent_of_the_mean_size": 16.8, "mean_absolute_difference_in_changes_between_members_as_percent_of_their_mean_size": 18.9}}}, {"quantity": "the mean static electronic polarisability, in Å³", "methods_and_checks": ["ωB97M-V without its VV10 term, in PySCF, with all electrons in x2c-TZVPPall and diffuse functions. The polarisability is the electronic part alone, from the dipole in small static fields. The check that follows covers only the members that are marked as within it. On 16 measured polarisabilities (of hydrides, halides, three metallocenes and OsO4), ωB97M-V is off by a mean of 0.31 Å³ (3.6%), which passes the limit of 6% that was set beforehand, as do its trends."], "members": [{"member": "MoCl2", "ωB97M-V": 10.7}, {"member": "MoCl2(PMe3)", "ωB97M-V": 19.8}, {"member": "MoCl2(PMe3)2", "note": "The methods disagree on the spin of MoCl2(PMe3)2: the triplet is lower in r²SCAN-D4 and B2GP-PLYP-D3(BJ), by up to 0.11 eV. The relaxed MoCl2(PMe3)2 is taken as the quintet in every method.", "ωB97M-V": 29.8}]}]}